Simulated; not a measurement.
{"formula": "RbNTeO3F4", "space_group": "P-1", "property": "electric field gradients and quadrupole couplings", "method": {"name": "r²SCAN", "program": "dft", "known_error": "In our tests on 74 crystals, 83 quadrupole couplings of various elements lay typically 10% from the measured ones, and within 25% four times in five, though small ones can be far off."}, "notes": ["The gradients are for atoms at rest. Vzz is the tensor's principal value of largest size. A coupling is the size of eQVzz/h, for the isotope's tabulated quadrupole moment Q (Stone, IAEA, INDC(NDS)-0833, 2021). A site's number counts its element's sites in the structure's order.", "Spin–orbit coupling is left out, which can move the gradients at and beside Te. In our tests it moved some heavy elements' by next to nothing, and Bi's in Bi₂Se₃ by over half.", "The remaining notes are on the crystal's structure and ground state.", "The gap in r²SCAN is typically 20 to 30% too narrow, by our tests."], "caution": "Some of these results are doubtful; see the notes after them.", "values": {"sites": {"Rb1": {"Vzz_1e21_V_per_m2": 1.78, "asymmetry": 0.22, "isotope": "87Rb", "quadrupole_coupling_size_MHz": 5.74, "highest_NQR_line_MHz": 2.9}, "Rb2": {"Vzz_1e21_V_per_m2": -1.37, "asymmetry": 0.27, "isotope": "87Rb", "quadrupole_coupling_size_MHz": 4.44, "highest_NQR_line_MHz": 2.24}, "N1": {"Vzz_1e21_V_per_m2": 0.84, "asymmetry": 0.12, "Vzz_axis": "towards a neighbouring O", "isotope": "14N", "quadrupole_coupling_size_MHz": 0.415, "highest_NQR_line_MHz": 0.324}, "N2": {"Vzz_1e21_V_per_m2": 0.65, "asymmetry": 0.25, "Vzz_axis": "towards a neighbouring O", "isotope": "14N", "quadrupole_coupling_size_MHz": 0.322, "highest_NQR_line_MHz": 0.261}, "Te1": {"Vzz_1e21_V_per_m2": -40.1, "asymmetry": 0.33}, "Te2": {"Vzz_1e21_V_per_m2": -39.2, "asymmetry": 0.17}, "O1": {"Vzz_1e21_V_per_m2": 20.8, "asymmetry": 0.79, "isotope": "17O", "quadrupole_coupling_size_MHz": 12.9, "highest_NQR_line_MHz": 3.53}, "O2": {"Vzz_1e21_V_per_m2": -20.9, "asymmetry": 0.95, "isotope": "17O", "quadrupole_coupling_size_MHz": 12.9, "highest_NQR_line_MHz": 3.45}, "O3": {"Vzz_1e21_V_per_m2": 21.5, "asymmetry": 0.28, "isotope": "17O", "quadrupole_coupling_size_MHz": 13.3, "highest_NQR_line_MHz": 3.93}, "O4": {"Vzz_1e21_V_per_m2": -21.1, "asymmetry": 0.96, "isotope": "17O", "quadrupole_coupling_size_MHz": 13.1, "highest_NQR_line_MHz": 3.48}, "O5": {"Vzz_1e21_V_per_m2": 21.5, "asymmetry": 0.39, "isotope": "17O", "quadrupole_coupling_size_MHz": 13.3, "highest_NQR_line_MHz": 3.89}, "O6": {"Vzz_1e21_V_per_m2": 20.9, "asymmetry": 0.78, "isotope": "17O", "quadrupole_coupling_size_MHz": 13.0, "highest_NQR_line_MHz": 3.55}, "F1": {"Vzz_1e21_V_per_m2": 16.2, "asymmetry": 0.06}, "F2": {"Vzz_1e21_V_per_m2": 12.8, "asymmetry": 0.01}, "F3": {"Vzz_1e21_V_per_m2": 12.1, "asymmetry": 0.15}, "F4": {"Vzz_1e21_V_per_m2": 18.0, "asymmetry": 0.13}, "F5": {"Vzz_1e21_V_per_m2": 17.8, "asymmetry": 0.07}, "F6": {"Vzz_1e21_V_per_m2": 12.8, "asymmetry": 0.12}, "F7": {"Vzz_1e21_V_per_m2": 15.6, "asymmetry": 0.01}, "F8": {"Vzz_1e21_V_per_m2": 12.2, "asymmetry": 0.02}}}, "structure": {"cell": {"a": 8.411, "b": 8.423, "c": 10.236, "alpha": 71.09, "beta": 87.84, "gamma": 66.84}, "sites": [["Rb", "2i", 0.109, 0.2842, 0.3611], ["Rb", "2i", 0.363, 0.7628, 0.7369], ["N", "2i", -0.0012, 0.8129, 0.9841], ["N", "2i", 0.4987, 0.1696, 0.6356], ["Te", "2i", 0.1843, 0.7474, 0.3316], ["Te", "2i", 0.3249, 0.2759, 0.956], ["O", "2i", 0.0111, 0.7219, 0.1092], ["O", "2i", 0.1047, 0.8747, 0.9328], ["O", "2i", 0.135, 0.1558, 0.0942], ["O", "2i", 0.384, 0.1275, 0.6071], ["O", "2i", 0.3459, 0.9081, 0.3936], ["O", "2i", 0.4732, 0.2872, 0.6923], ["F", "2i", -0.0099, 0.3479, 0.6226], ["F", "2i", 0.0037, 0.9519, 0.3788], ["F", "2i", 0.1711, 0.5345, 0.8505], ["F", "2i", 0.2452, 0.6513, 0.5253], ["F", "2i", 0.2798, 0.3728, 0.1028], ["F", "2i", 0.3278, 0.4876, 0.3496], ["F", "2i", 0.4972, 0.6328, 0.0731], ["F", "2i", 0.5008, 0.0709, 0.104]], "relaxed_in": "r²SCAN", "starting_structure": "a calculated one from the Materials Project"}, "ground_state": {"method": "r²SCAN", "program": "dft", "energy_above_hull_meV_per_atom": 0, "magnetic_order": "none"}, "notes_on_the_results": {"notes": ["By Löwdin's projections, N1's p orbital along the axis of Vzz holds 0.98 electrons, and the two across it 1.06 each on average; N2's p orbital along the axis of Vzz holds 0.98 electrons, and the two across it 1.06 each on average. These counts move charge from anions to cations, so they compare only between sites with like neighbours, and to about 0.03 electron. In our tests an imbalance of under 0.2 electron followed the gradient poorly.", "Where the asymmetry is near 1, Vzz's sign and axis say little."]}, "run_times": {"this_property": ["r²SCAN single point with electric field gradients (40 atoms, 80 k-points): 35 s on 16 vCPUs (AMD EPYC).", "r²SCAN single point (40 atoms, 80 k-points): 49 s on 16 vCPUs (AMD EPYC).", "Together these used 22 vCPU-minutes."]}}